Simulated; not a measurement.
{"formula": "KNiVO4·H2O", "space_group": "Pmn2_1", "property": "relaxed structure and formation energy", "method": {"name": "r²SCAN+U (U = 2.4 eV on Ni and 1 eV on V)", "program": "dft", "known_error": "On oxides and halides with a U in our tests, it missed measured formation enthalpies by 0.03 eV per atom and volumes by 1% on average. Its competing phases and elements may have used any of our builds. Put on one zero, their energies agreed within 0.13 meV per atom in nine of ten, but about one magnetic run in fifty ended in another state."}, "notes": ["A learned potential took the relaxation's first steps, and DFT finished it. No distortion of lower symmetry was looked for, except any that an order of spins or orbitals brings, so the crystal may be unstable against one.", "The hull is built from a list of measured and predicted phases of these elements, in the same method. Most of those were relaxed by a learned potential and then loosely by DFT, which in a few left the potential's cell as it was.", "The energies of the metals with a U, and of O₂, F₂ and Cl₂, each have a shift that is fitted to measured formation enthalpies.", "The formation energy leaves out zero-point energy, which matters with so much hydrogen.", "A label such as O1 counts that element's sites, in the structure's order.", "The formation energy is relative to bcc K, Ni's fitted energy, V's fitted energy, O₂'s fitted energy and H₂ molecules.", "Our list of phases has no other structure of this formula, so none was compared.", "In our tests on oxides of divalent Mn or Ni, the gap in r²SCAN with a U was mostly too narrow, by up to 1.8 eV.", "r²SCAN+U can choose the wrong magnetic order, or give one to a crystal that really has none."], "structure": {"cell": {"a": 5.758, "b": 8.349, "c": 4.76}, "sites": [["K", "2a", 0, 0.0575, 0], ["Ni", "2a", 0, 0.4893, 0.1456], ["V", "2a", 0, 0.713, 0.5653], ["O", "2a", 0, 0.3013, 0.4384], ["O", "2a", 0, 0.6919, 0.9178], ["O", "2a", 0, 0.9099, 0.4979], ["O", "4b", 0.2425, 0.6179, 0.4176], ["H", "4b", 0.1333, 0.319, 0.563]], "relaxed_in": "r²SCAN+U (U = 2.4 eV on Ni and 1 eV on V)", "before_relaxation": {"source": "a calculated one from the Open Quantum Materials Database", "space_group": "Pmn2_1", "cell": {"a": 5.635, "b": 8.122, "c": 4.729}, "sites": [["K", "2a", 0, 0.052, 0], ["Ni", "2a", 0, 0.4878, 0.1442], ["V", "2a", 0, 0.7172, 0.5624], ["O", "2a", 0, 0.2924, 0.4299], ["O", "2a", 0, 0.6987, 0.9224], ["O", "2a", 0, 0.9219, 0.4957], ["O", "4b", 0.2479, 0.6196, 0.4066], ["H", "4b", 0.1382, 0.3087, 0.5578]]}}, "values": {"formation_energy_eV_per_atom": -1.791, "energy_above_hull_meV_per_atom": 13, "band_gap_eV": 3.53, "gap_is_direct": false, "least_direct_gap_eV": 3.58, "density_g_per_cm3": 3.35, "volume_Å3_per_atom": 11.44, "magnetic_order": "antiferromagnetic", "kind_of_order_is_decided_in_this_method": true, "net_moment_μB_per_formula_unit": 0.0, "dimensions_of_bonding": 3, "is_polar": true, "nearest_neighbours_Å": {"O–H": 0.98, "V–O": 1.67, "Ni–O": 2.01, "K–O": 2.67}, "neighbours": {"K": "9 O at 2.67 to 3.36 Å", "Ni": "6 O at 2.01 to 2.19 Å [NiO₆ octahedron, angles 79 to 95°]", "V": "4 O (1 at 1.67, 1 at 1.69 and 2 at 1.75 Å) [VO₄ tetrahedron, angles 106 to 112°]", "O1": "2 H at 0.98 Å (103° apart), 1 Ni at 2.10 Å and 2 K at 2.91 and 3.36 Å", "O2": "1 V at 1.69 Å, 1 Ni at 2.01 Å (V–O–Ni 129°) and 1 K at 3.08 Å", "O3": "1 V at 1.67 Å and 4 K (1 at 2.67, 1 at 2.69 and 2 at 2.89 Å)", "O4": "1 V at 1.75 Å, 2 Ni at 2.04 and 2.19 Å and 1 K at 3.11 Å", "H": "1 O at 0.98 Å, facing 1 O at 1.91 Å (O–H···O 150°)"}, "shortest_distances_of_other_pairs_Å": {"Ni–V": 2.74, "K–V": 3.47, "K–Ni": 3.67, "Ni–Ni": 3.74, "K–K": 3.86}, "lowest_mixture_of_other_formulas": [{"formula": "Ni5V2O8(OH)4", "space_group": "C2/m", "share_of_atoms": 0.46, "formation_energy_eV_per_atom": -1.607, "structure_is_by_analogy": true}, {"formula": "K3VO4·7H2O", "space_group": "P2_1", "share_of_atoms": 0.249, "formation_energy_eV_per_atom": -1.454, "structure_is_by_analogy": true}, {"formula": "K5V3O10", "space_group": "P4_12_12", "share_of_atoms": 0.206, "formation_energy_eV_per_atom": -2.408, "structure_is_from": "the Materials Project"}, {"formula": "KVO3", "space_group": "Pbcm", "share_of_atoms": 0.086, "formation_energy_eV_per_atom": -2.426, "structure_is_from": "the Materials Project"}], "energy_above_that_mixture_meV_per_atom": 13}, "notes_on_the_results": {"notes": ["Through its 6 O, Ni shares an edge with 1 V, and corners with 4 Ni (Ni–O–Ni 124°) and 3 V. Through its 4 O, V shares an edge with 1 Ni, and corners with 3 Ni. That count leaves out K.", "Occupations of the d shells' natural orbitals, out of 1 for each spin, with U = 2.4 eV on Ni and 1 eV on V: Ni, majority 1.00 × 2, 0.99 × 3 and minority 1.00, 0.99 × 2, 0.14 × 2; V, majority 0.37, 0.36, 0.35, 0.30, 0.28 and minority 0.37, 0.35, 0.34, 0.29 × 2.", "The band gap is indirect, from the zone-boundary point k = (0, 0.5, 0.5) to the zone-boundary point k = (0.5, 0, 0.5). The least direct gap lies at the zone-boundary point k = (0, 0, 0.5). Here k is in the reciprocal axes of the conventional cell."]}, "run_times": {"relaxation_and_ground_state": ["The learned potential PET-OMat, first guess at the structure, which DFT may not use (20 atoms): 11 s on 4 vCPUs (AMD EPYC).", "r²SCAN+U single point, 8 runs (20 atoms): from 17 s (54 k-points, light settings) to 32 s (54 k-points, spin-polarised, light settings) on 4 vCPUs (Intel Xeon), summing to 3.5 min.", "r²SCAN+U single point, 10 runs (spin-polarised): from 14 s to 43 s (both of those: 40 atoms, 24 k-points, light settings) on 16 vCPUs (Intel Xeon), summing to 4.6 min.", "r²SCAN+U relaxation (20 atoms, 36 k-points, spin-polarised, 7 steps): 16 s on 16 vCPUs (Intel Xeon).", "r²SCAN+U single point with band energies, 3 runs (20 atoms, 180 k-points, spin-polarised): from 42 s (bands at 72 k-points) to 49 s (bands at 52 k-points) on 16 vCPUs (Intel Xeon), summing to 2.3 min.", "Together these used 2.1 vCPU-hours."]}}